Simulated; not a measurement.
{"formula": "Ba3CaIr2O9", "space_group": "C2/c", "property": "a calculation that gave no result", "of": {"calculation": "a calculation of masses in HSE06", "settings": {"carriers": "both"}}, "method": {"name": "a calculation of masses in HSE06, for the crystal as relaxed in r²SCAN", "program": "dft"}, "notes": ["The remaining notes are on the crystal's structure and ground state.", "The crystal's structure is within 0.1 Å of space group P6_3/mmc.", "Without a U, r²SCAN can turn an insulating oxide or halide with moments into a metal.", "The magnetic orders were compared without spin–orbit coupling, which is strong on Ir, and can change which is lowest.", "r²SCAN can give a metal moments that are too large, or that the real one lacks, and can choose the wrong order."], "caution": "The crystal's structure or ground state is in some doubt; see the notes after the results.", "structure": {"cell": {"a": 5.895, "b": 10.217, "c": 14.572, "beta": 90.3}, "sites": [["Ba", "4e", 0, -0.0001, 0.25], ["Ba", "8f", 0.001, 0.3333, 0.5863], ["Ca", "4a", 0, 0, 0], ["Ir", "8f", 0.0022, 0.3332, 0.1638], ["O", "4e", 0, 0.4886, 0.25], ["O", "8f", 0.0041, 0.1795, 0.0882], ["O", "8f", 0.2268, 0.4103, 0.4131], ["O", "8f", 0.2334, 0.2554, 0.2515], ["O", "8f", 0.2354, 0.4104, 0.09]], "relaxed_in": "r²SCAN", "starting_structure": "a calculated one from the Materials Project"}, "ground_state": {"method": "r²SCAN", "program": "dft", "energy_above_hull_meV_per_atom": 8, "magnetic_order": "antiferromagnetic"}, "notes_on_the_results": {"notes": ["It was stopped before it finished.", "The remaining notes are on the crystal's structure and ground state.", "Another structure of this formula, one from the Materials Project in space group P-3m1, lies 5 meV per atom below the crystal.", "In its magnetic order, a distortion strains the crystal by up to 0.5% and shifts atoms by up to 0.06 Å, which is averaged out in the structure that is given.", "By the formula's charges, its Ir has four 5d electrons, and in an octahedron spin–orbit coupling usually leaves such an ion with no moment (J = 0). So the real crystal may well have no moments on Ir, and no order of them. In our tests K₂OsBr₆ and Ba₂YIrO₆ kept their moments even with the coupling, though both are really non-magnetic (Warzanowski et al., doi:10.1103/PhysRevB.108.125120, 2023; and Hammerath et al., arXiv:1707.06027, 2017)."]}, "run_times": {"this_calculation": ["HSE06 single point with band energies, 36 runs (60 atoms, 8 k-points, spin-polarised): from 2.8 h to 4.2 h (both of those: bands at 8 k-points) on 32 vCPUs (AMD EPYC), summing to 125 h."]}}